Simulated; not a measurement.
{"formula": "GeS", "space_group": "Imm2", "property": "Bader charges", "method": {"name": "r²SCAN+rVV10, with Bader's analysis of the density", "program": "our DFT code", "known_error": "In our tests on over 100 crystals, our DFT code's and VASP's mean charges of an element differed by 0.01 e in the median, and by about 0.3 e at most, in perchlorates, where our DFT code's match a calculation with all the electrons."}, "notes": ["A Bader charge is not an oxidation state: in a salt it's usually smaller, and in an alloy it also counts how the atoms share the space.", "Our own script averages the atoms' charges, and gives any maximum of the density on a bond between two like atoms of a non-metal or metalloid to those atoms."], "caution": "The crystal's structure or ground state is in some doubt; see the notes after the results.", "structure": {"cell": {"a": 3.564, "b": 12.023, "c": 4.46}, "sites": [["Ge", "4d", 0, 0.1433, 0], ["S", "4d", 0, 0.3379, 0.136]], "relaxed_in": "r²SCAN+rVV10", "starting_structure": "a calculated one from the Alexandria database"}, "values": {"mean_charges_e": {"Ge": 0.86, "S": -0.86}, "mean_basin_volumes_Å3": {"Ge": 21.3, "S": 26.5}}, "ground_state": {"method": "r²SCAN+rVV10", "program": "our DFT code", "energy_above_hull_meV_per_atom": 80, "magnetic_order": "none"}, "notes_on_the_results": {"notes": ["The remaining notes are on the crystal's structure and ground state.", "Another structure of this formula, a measured one (COD 2107064) in space group Pnma, lies 60 meV per atom below the crystal.", "In r²SCAN+rVV10, a gap as narrow as this crystal's is often half the real one, or less."]}, "run_times": {"this_property": ["Our DFT code, r²SCAN+rVV10 single point with Bader charges (4 atoms, 405 k-points): 15 s on 4 vCPUs (AMD EPYC)."]}}